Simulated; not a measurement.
{"formula": "ZrZn3", "space_group": "P6_3/mmc", "property": "plasma frequency and Fermi velocity", "method": {"name": "r²SCAN", "program": "The DFT code and BoltzTraP2 26.3.1", "known_error": "In our tests on 28 metals, its plasma frequencies missed the measured ones by 13% in the median and were mostly too high, most of all in the magnets Fe and FeSn, at 1.7 and 2.6 times the measured."}, "notes": ["BoltzTraP2 interpolated the bands from 660 irreducible k-points. The sums over the Fermi surface are at 300 K, without spin–orbit coupling. The plasma frequency is Drude's, unscreened. All electrons are taken to have one mean free path λ, which isn't calculated. Correlations that make electrons heavier are left out."], "values": {"plasma_frequency_eV": 4.18, "rms_fermi_velocity_1e5_m_per_s": 5.01, "resistivity_times_mean_free_path_1e-16_ohm_m2": 15.6, "lowest_plasma_frequency_eV": 4.03, "highest_plasma_frequency_eV": 4.25, "resistivity_times_mean_free_path_along_best_axis_1e-16_ohm_m2": 15.2, "resistivity_times_mean_free_path_along_worst_axis_1e-16_ohm_m2": 15.8}, "structure": {"cell": {"a": 5.856, "c": 4.314}, "sites": [["Zr", "2c", "1/3", "2/3", 0.25], ["Zn", "6h", 0.8439, 0.6878, 0.25]], "relaxed_in": "r²SCAN", "starting_structure": "a calculated one from the Open Quantum Materials Database"}, "ground_state": {"method": "r²SCAN", "program": "dft", "energy_above_hull_meV_per_atom": 0, "magnetic_order": "none"}, "notes_on_the_results": {"notes": ["The plasma frequency is 4.25 eV in the ab plane and 4.03 along c, with a root mean square of 4.18. On their own k-mesh, these sums have 0.43 states per eV and atom at the Fermi level.", "The resistivity times λ is 15.8 × 10⁻¹⁶ Ω m² in the ab plane and 15.2 along c, with a harmonic mean of 15.6.", "The remaining notes are on the crystal's structure and ground state.", "The crystal's relaxation began in space group Cmcm with 8 atoms in the primitive cell, and ended within 0.03 Å of the higher symmetry of space group P6_3/mmc."]}, "run_times": {"this_property": ["r²SCAN single point with band energies (8 atoms, 336 k-points, bands at 105 k-points): 14 s on 4 vCPUs (AMD EPYC).", "r²SCAN single point with band energies, 4 runs (8 atoms, 336 k-points): from 9 s (bands at 320 k-points) to 13 s (bands at 660 k-points) on 16 vCPUs (AMD EPYC), summing to 48 s.", "BoltzTraP2, band interpolation and Boltzmann transport, 3 runs (8 atoms, 4 bands): from 6 s (105 irreducible k-points) to 8 s (660 irreducible k-points) on 4 vCPUs (AMD EPYC), summing to 20 s.", "Together these used 15 vCPU-minutes."]}}